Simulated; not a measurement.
{"formula": "Li2CdSnSe4", "space_group": "Pna2_1", "property": "orbital make-up of the electronic states", "method": {"name": "r²SCAN+rVV10, with Löwdin's projections of the states", "program": "our DFT code", "known_error": "In our tests on 61 crystals, our DFT code and VASP agreed within 0.05 eV on a centre and 1 point on a share nine times in ten, but another choice of orbitals often changes a share by 10 to 60% of itself, and typically moves a centre by 0.1 eV, or by 0.3 for an early metal's d and 0.7 for a metal's p."}, "notes": ["Our DFT code projects the states on free atoms' orbitals, made orthogonal by Löwdin's method, and our own script averages over energy, so counts and shares are approximate.", "A shell's centre is the mean energy of the middle 80% of its filled states, over all its element's atoms, and its marks are the means around their 10% and 90% points. Its count includes its share of the bonds, so a formally empty shell has one too.", "In our tests against measurement (in arXiv:1505.05245 and arXiv:2007.11150), r²SCAN put the d states of Zn and Cd 1.6 to 3.2 eV too high.", "Energies are from the valence-band top, and states are counted down to −17 eV. A shell may have gaps between its marks, so its centre is a mean and needn't be a level. Weight in a distant band can pull a mark far out, and the centre too.", "The shares of the highest filled and the lowest empty state are means over any states that are degenerate with them. Those within 0.3 eV can differ, since a flatter band nearby can outweigh that state.", "The rest of the states lies in shells that aren't named, such as most elements' outer s, or in no orbital, as between the atoms. At the lowest empty state it is so large that the named shells are a poor description. Most metals' empty p shells aren't projected on, so their neighbours' counts and shares take in part of that weight.", "These states are calculated without spin–orbit coupling, which would split Se 4p and Sn 5p.", "The remaining notes are on the crystal's structure and ground state.", "The gap in r²SCAN+rVV10 is typically 20 to 30% too narrow, by our tests.", "With spin–orbit coupling a gap in r²SCAN+rVV10 is usually too narrow, so it needn't be nearer the real one than the gap without."], "caution": "The crystal's structure or ground state is in some doubt; see the notes after the results.", "values": {"filled_shells": {"Cd 4d": {"electrons_per_atom": 10.0, "centre_eV": -7.55, "lower_mark_eV": -7.7, "upper_mark_eV": -7.4}, "Sn 5s": {"electrons_per_atom": 1.2, "centre_eV": -7.56, "lower_mark_eV": -12.7, "upper_mark_eV": -6.1}, "Sn 5p": {"electrons_per_atom": 2.0, "centre_eV": null, "lower_mark_eV": null, "upper_mark_eV": -1.9}, "Se 4p": {"electrons_per_atom": 4.9, "centre_eV": -1.58, "lower_mark_eV": -3.9, "upper_mark_eV": -0.4}}, "shares_within_0.3_eV_of_the_valence_band_top_percent": {"Se 4p": 96, "Cd 4d": 2, "the rest": 2}, "shares_within_0.3_eV_of_the_conduction_band_bottom_percent": {"Se 4p": 41, "Sn 5s": 20, "Sn 5p": 1, "the rest": 38}, "shares_of_the_highest_filled_state_percent": {"Se 4p": 97, "Cd 4d": 2, "the rest": 2}, "shares_of_the_lowest_empty_state_percent": {"Se 4p": 33, "Sn 5s": 18, "the rest": 49}}, "structure": {"cell": {"a": 14.489, "b": 8.407, "c": 6.822}, "sites": [["Li", "4a", 0.0783, 0.2494, -0.0064], ["Li", "4a", 0.1643, 0.0037, 0.5], ["Cd", "4a", 0.1637, 0.4958, 0.5013], ["Sn", "4a", 0.0854, 0.7488, 1.0005], ["Se", "4a", 0.0776, 0.2414, 0.3676], ["Se", "4a", 0.086, 0.7586, 0.372], ["Se", "4a", 0.1636, 0.9978, 0.8719], ["Se", "4a", 0.1684, 0.4988, 0.8904]], "relaxed_in": "r²SCAN+rVV10", "starting_structure": "a measured one from the Crystallography Open Database"}, "ground_state": {"method": "r²SCAN+rVV10", "program": "our DFT code", "energy_above_hull_meV_per_atom": 0, "magnetic_order": "none"}, "notes_on_the_results": {"notes": ["Part of Sn 5p lies far down, among the s bands, which pull its lower mark down to −12.0 eV, and can pull its centre too, which comes out at −4.62 eV, so neither is given as a value.", "The remaining notes are on the crystal's structure and ground state.", "The ground state's band edges weren't searched for again with spin–orbit coupling, so its gap with that may be too wide."]}, "run_times": {"this_property": ["Our DFT code, r²SCAN+rVV10 single point with density of states (32 atoms, 36 k-points, 224-point k-mesh for the density of states): 6.1 min on 16 vCPUs (Intel Xeon)."]}}